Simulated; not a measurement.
{"formula": "Rb3Ag2PdF9", "space_group": "P-3m1", "property": "electric field gradients and quadrupole couplings", "method": {"name": "r²SCAN", "program": "dft", "known_error": "In our tests on 74 crystals, none a known magnet or with a U, 83 quadrupole couplings lay typically 10% from the measured ones, but small ones can be far off, and in four salts with nearly degenerate d orbitals Fe's Mössbauer splittings were mostly 1.6 to 3 times too large."}, "notes": ["The gradients are for atoms at rest. Vzz is the tensor's principal value of largest size. A coupling is the size of eQVzz/h, for the isotope's tabulated quadrupole moment Q (Stone, IAEA, INDC(NDS)-0833, 2021). A site's number counts its element's sites in the structure's order.", "The gradients are those of the magnetic state, whose order, uneven filling of the orbitals or slight distortion can give a site a gradient or an asymmetry that the structure's symmetry forbids. Where it makes a site's atoms differ, the largest is given. An NQR line leaves out the hyperfine field of that order, which would split it.", "The remaining notes are on the crystal's structure and ground state.", "Without a U, r²SCAN can turn an insulating oxide or halide with moments into a metal.", "r²SCAN can give a metal moments that are too large, or that the real one lacks, and can choose the wrong order."], "caution": "Some of these results are doubtful; see the notes after them.", "structure": {"cell": {"a": 6.144, "c": 7.533}, "sites": [["Rb", "1a", 0, 0, 0], ["Rb", "2d", "1/3", "2/3", 0.3133], ["Ag", "2d", "1/3", "2/3", 0.8232], ["Pd", "1b", 0, 0, 0.5], ["F", "3e", 0.5, 0, 0], ["F", "6i", 0.1572, 0.8428, 0.6533]], "relaxed_in": "r²SCAN", "starting_structure": "a calculated one from the Alexandria database"}, "values": {"sites": {"Rb1": {"Vzz_1e21_V_per_m2": 1.65, "asymmetry": 0.0, "Vzz_axis": "along c", "isotope": "87Rb", "quadrupole_coupling_size_MHz": 5.32, "highest_NQR_line_MHz": 2.66}, "Rb2": {"Vzz_1e21_V_per_m2": -1.06, "asymmetry": 0.0, "Vzz_axis": "along c", "isotope": "87Rb", "quadrupole_coupling_size_MHz": 3.43, "highest_NQR_line_MHz": 1.72}, "Ag": {"Vzz_1e21_V_per_m2": 0.06, "asymmetry": 0.0}, "Pd": {"Vzz_1e21_V_per_m2": null}, "F1": {"Vzz_1e21_V_per_m2": 10.9, "asymmetry": 0.01}, "F2": {"Vzz_1e21_V_per_m2": 18.0, "asymmetry": 0.0}}}, "ground_state": {"method": "r²SCAN", "program": "dft", "energy_above_hull_meV_per_atom": 0, "magnetic_order": "ferrimagnetic"}, "notes_on_the_results": {"notes": ["In 10²¹ V/m², Vzz comes out as −0.22 (asymmetry 0.00) at Pd. That isn't given as a value, since it's what is left of large parts that cancel, on which our codes have disagreed.", "At Ag, F1 and F2, a coarser mesh of k-points may change the gradient by up to a quarter, or by 0.04 × 10²¹ V/m² where it is small."]}, "run_times": {"this_property": ["r²SCAN single point with electric field gradients, 2 runs (15 atoms, spin-polarised): 42 s (448 k-points) and 84 s (972 k-points) on 16 vCPUs (Intel Xeon)."]}}